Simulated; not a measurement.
{"formula": "C18H15AgN4O4", "space_group": "P-1", "property": "Seebeck coefficient against doping and temperature", "of": {"carriers": "holes"}, "method": {"name": "Boltzmann equation at a constant relaxation time, on HSE06's bands with spin–orbit coupling, as our own script fitted them to its levels and r²SCAN's", "program": "The DFT code and BoltzTraP2 26.3.1", "known_error": "In our only tests with gaps over 1 eV in r²SCAN, on three oxides and TiCoSb, whose gaps reach 2.2 eV, it fell short of all 14 measured coefficients, typically by a third. Our checks add no k-points between the lines that a note describes, so a value can occasionally be off by several times what they show, above all where many bands cross near an edge, as in a supercell."}, "notes": ["Each mass is that of one parabolic band with as many holes and the same conductivity or Seebeck coefficient.", "While one sign of carrier conducts, the coefficient depends on how the relaxation time changes with energy, and not on its length. The second set of values has scattering in proportion to the density of states, which in doped crystals missed measurements by more, nearly always falling short, and sometimes had the wrong sign.", "The highest power factor is sought among the dopings of 10¹⁷ to 10²¹ per cm³ that give the coefficient the carriers' own sign, and leave the Fermi level within 0.5 eV of the gap.", "Doping only moves the Fermi level in the static crystal's bands, which is crude at 10²¹ per cm³. Phonon drag and polarons are left out, and whether the crystal can be so doped or so heated isn't calculated.", "The remaining notes are on the crystal's structure and ground state.", "r²SCAN+rVV10 puts Cu's and Ag's filled d levels too high, so such a compound's gap is typically 0.6 to 1.1 eV too narrow, and can close."], "caution": "Some of these results are doubtful; see the notes after them.", "values": {"net_doping_per_cm3": [1e+18, 1e+19, 1e+20, 1e+21], "seebeck_coefficient_microvolt_per_K": {"300 K": [682, 484, 288, 98], "600 K": [719, 521, 322, 111], "900 K": [734, 535, 336, 126]}, "seebeck_coefficient_with_scattering_by_density_of_states_microvolt_per_K": {"300 K": [610, 412, 218, 50], "600 K": [683, 485, 286, 84], "900 K": [712, 514, 315, 111]}, "seebeck_coefficient_by_axis_microvolt_per_K": {"best conducting": {"300 K": [699, 501, 304, 107], "600 K": [726, 527, 328, 115], "900 K": [734, 536, 336, 124]}, "second": {"300 K": [631, 433, 236, 48], "600 K": [690, 492, 293, 88], "900 K": [726, 528, 329, 132]}, "third": {"300 K": [632, 434, 238, 48], "600 K": [692, 493, 294, 88], "900 K": [743, 545, 347, 157]}}, "conductivity_over_relaxation_time_1e18_per_ohm_m_s": {"300 K": [0.005, 0.05, 0.48, 3.5], "600 K": [0.0027, 0.027, 0.26, 2.1], "900 K": [0.0018, 0.018, 0.18, 1.5]}, "conductivity_over_relaxation_time_by_axis_1e18_per_ohm_m_s": {"best conducting": {"300 K": [0.011, 0.11, 1.1, 8.9], "600 K": [0.0067, 0.067, 0.65, 5.3], "900 K": [0.0046, 0.046, 0.45, 3.7]}, "second": {"300 K": [0.0029, 0.029, 0.27, 1.3], "600 K": [0.0011, 0.011, 0.11, 0.73], "900 K": [0.00071, 0.007, 0.068, 0.51]}, "third": {"300 K": [0.00083, 0.0082, 0.075, 0.37], "600 K": [0.00033, 0.0032, 0.031, 0.21], "900 K": [0.00021, 0.0021, 0.02, 0.15]}}, "fermi_level_below_the_valence_band_top_eV": {"300 K": [-0.15, -0.09, -0.03, 0.05], "600 K": [-0.36, -0.24, -0.12, 0.02], "900 K": [-0.57, -0.39, -0.21, -0.02]}, "conductivity_mass_in_electron_masses": {"300 K": [5.6, 5.7, 5.9, 8.0], "600 K": [10, 10, 11, 14], "900 K": [15, 15, 16, 19]}, "seebeck_mass_in_electron_masses": {"300 K": [4.3, 4.3, 4.3, 3.5], "600 K": [2.9, 2.9, 2.8, 2.0], "900 K": [2.1, 2.1, 2.1, 1.6]}, "highest_power_factor_over_relaxation_time_1e10_W_per_m_K2_s": {"300 K": 5.2, "600 K": 3.9, "900 K": 3.0}, "doping_at_that_power_factor_per_cm3": {"300 K": 3e+20, "600 K": 4e+20, "900 K": 4e+20}, "seebeck_coefficient_at_that_power_factor_microvolt_per_K": {"300 K": 187, "600 K": 199, "900 K": 202}, "gap_of_these_bands_eV": 4.24}, "structure": {"cell": {"a": 6.231, "b": 7.929, "c": 8.478, "alpha": 75.49, "beta": 82.1, "gamma": 90.38}, "sites": [["Ag", "1a", 0, 0, 0], ["C", "2i", 0.1584, 0.2018, 0.272], ["C", "2i", 0.2019, 0.2992, 0.1093], ["C", "2i", 0.2282, 0.4146, 0.6608], ["C", "2i", 0.3114, 0.7256, 0.1601], ["C", "2i", 0.3057, 0.0826, 0.3422], ["C", "2i", 0.3992, 0.2745, 0.0209], ["C", "2i", 0.4068, 0.4802, 0.7401], ["C", "2i", 0.4514, 0.843, 0.9084], ["C", "2i", 0.4975, 0.9418, 0.7461], ["O", "2i", 0.156, 0.5406, 0.5551], ["O", "2i", 0.1654, 0.261, 0.6978], ["N", "2i", 0.2712, 0.8386, 0.0252], ["N", "2i", 0.4938, 0.3469, 0.8609], ["H", "1g", 0, 0.5, 0.5], ["H", "2i", 0.0082, 0.219, 0.3462], ["H", "2i", 0.0863, 0.3886, 0.0542], ["H", "2i", 0.2048, 0.6939, 0.2759], ["H", "2i", 0.2626, 0.007, 0.4683], ["H", "2i", 0.342, 0.582, 0.7972], ["H", "2i", 0.3849, 0.0368, 0.695], ["H", "2i", 0.4607, 0.4576, 0.3552]], "relaxed_in": "r²SCAN+rVV10", "starting_structure": "a measured one from the Crystallography Open Database"}, "ground_state": {"method": "r²SCAN+rVV10", "program": "dft", "energy_above_hull_meV_per_atom": 202, "magnetic_order": "none"}, "notes_on_the_results": {"notes": ["The holes are so heavy that they may hop rather than move in bands, which the calculation assumes.", "The bands are r²SCAN's, corrected by a fit to HSE06's own levels at 37 k-points. Near the edges the fit misses a point that is left out of it by about 7 meV, on average.", "The bands have a gap of 4.24 eV.", "Within 0.3 eV of their top, the valence bands have maxima at the zone-boundary point k = (0.5, −0.5, 0) (one valley). Here k is in the reciprocal axes of the conventional cell. Valleys with a barrier of under 15 meV between them count as one. Where two bands cross, the interpolation can make the crossing look like a valley.", "The sums count the calculated bands' states within 1.2 eV of the band edges, with BoltzTraP2's limit on the Fermi function's argument (fd._FD_XMAX) set to 60. For the second set, our script finds the mean squared velocity at each energy in bins of 0.005 meV, on up to eight randomly shifted k-meshes.", "BoltzTraP2 interpolated the bands from 331 k-points that symmetry leaves distinct, and misses further points near the edges by about 1 meV. The crystal's lattice planes lie up to 8.1 Å apart, so each k-point near a band edge was put on a line of 16 across the zone, at right angles to those planes. As a check, the sums were repeated with lines of half as many, and with a Fourier series that is smoother from one line to the next, each time with other random shifts. That changes the given tables of Seebeck coefficients and conductivities by 2% or less, with a coefficient's size taken as at least 86 μV/K and at most 500.", "The values without an axis are for grains of all orientations side by side. In so low a symmetry the axes are the conductivity's principal ones, which are found anew at each doping and temperature. It can conduct under 5% as well along the third as it does at best, so the coefficient there is of little use.", "The remaining notes are on the crystal's structure and ground state.", "Its volume ends 6% smaller than in the measured structure from which it began. The calculation leaves out thermal and zero-point expansion."]}, "run_times": {"this_property": ["r²SCAN single point, 2 runs (42 atoms): 7 s (24 k-points) and 15 s (96 k-points) on 16 vCPUs (AMD EPYC).", "r²SCAN single point with band energies, 3 runs (42 atoms, 24 k-points): from 8 s (bands at 30 k-points) to 19 s (bands at 106 k-points) on 16 vCPUs (AMD EPYC), summing to 41 s.", "r²SCAN+SOC single point with band energies, 4 runs (42 atoms, 24 k-points): from 17 s (bands at 7 k-points) to 77 s (bands at 66 k-points) on 16 vCPUs, summing to 3.1 min.", "Gaussian-process model of a hybrid's correction to the bands, 3 runs: 1 s each on 4 vCPUs (AMD EPYC), summing to 3 s.", "HSE06+SOC single point with band energies, 3 runs (42 atoms, 12 k-points, light settings): from 64 s to 3.3 min (both of those: bands at 9 k-points) on 32 vCPUs, summing to 5.9 min.", "r²SCAN+SOC single point with band energies, 3 runs (42 atoms, 24 k-points): from 2.8 min to 3.6 min (both of those: bands at 78 k-points) on 16 vCPUs (Intel Xeon), summing to 9.3 min.", "BoltzTraP2, band interpolation and Boltzmann transport, 3 runs (42 atoms, 9 bands): from 10 s (167 irreducible k-points) to 14 s (331 irreducible k-points) on 4 vCPUs (AMD EPYC), summing to 37 s.", "BoltzTraP2, band interpolation and search for valleys (42 atoms, 9 bands, 102 irreducible k-points): 2 s on 4 vCPUs (AMD EPYC).", "Together these used 6.8 vCPU-hours."]}}